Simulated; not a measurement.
{"formula": "CsK2ScF6", "space_group": "P2_1/c", "property": "relaxed structure and formation energy", "method": {"name": "r²SCAN", "program": "dft", "known_error": "On oxides and halides in our tests, it missed measured formation enthalpies by 0.07 eV per atom and volumes by 1% on average. Its competing phases and elements may have used any of our builds. Put on one zero, their energies agreed within 0.13 meV per atom in nine of ten, but about one magnetic run in fifty ended in another state."}, "notes": ["A learned potential took the relaxation's first steps, and DFT finished it. No distortion of lower symmetry was looked for, except any that an order of spins or orbitals brings, so the crystal may be unstable against one.", "The hull is built from a list of measured and predicted phases of these elements, in the same method. Most of those were relaxed by a learned potential and then loosely by DFT, which in a few left the potential's cell as it was.", "In our tests the cohesive energies of 22 transition metals missed by 0.4 eV per atom on average, and a compound carries its elements' errors in proportion.", "A label such as F1 counts that element's sites, in the structure's order.", "The formation energy is relative to bcc Cs, bcc K, hcp Sc (ferromagnetic in r²SCAN, unlike the real metal; the moments lower that metal by about 40 meV per Sc atom) and F₂ molecules.", "The gap of a halide in r²SCAN is typically 25 to 35% too narrow, by our tests."], "structure": {"cell": {"a": 6.273, "b": 6.842, "c": 10.791, "beta": 124.12}, "sites": [["Cs", "2a", 0, 0, 0], ["K", "4e", 0.218, 0.0284, 0.7257], ["Sc", "2d", 0.5, 0, 0.5], ["F", "4e", 0.2057, 0.1463, 0.4818], ["F", "4e", 0.2432, 0.7175, 0.8779], ["F", "4e", 0.4322, 0.1262, 0.3109]], "relaxed_in": "r²SCAN", "before_relaxation": {"source": "a calculated one from the Alexandria database", "space_group": "P2_1/c", "cell": {"a": 6.363, "b": 6.871, "c": 11.089, "beta": 123.88}, "sites": [["Cs", "2a", 0, 0, 0], ["K", "4e", 0.2194, 0.0324, 0.7251], ["Sc", "2d", 0.5, 0, 0.5], ["F", "4e", 0.2012, 0.1448, 0.4771], ["F", "4e", 0.2575, 0.7303, 0.8915], ["F", "4e", 0.4223, 0.1127, 0.3077]]}}, "values": {"formation_energy_eV_per_atom": -3.54, "energy_above_hull_meV_per_atom": 40, "cohesive_energy_eV_per_atom": 4.71, "band_gap_eV": 7.13, "gap_is_direct": false, "least_direct_gap_eV": 7.22, "density_g_per_cm3": 3.21, "volume_Å3_per_atom": 19.17, "magnetic_order": "none", "dimensions_of_bonding": 3, "is_polar": false, "nearest_neighbours_Å": {"Sc–F": 2.01, "K–F": 2.61, "Cs–F": 2.8}, "neighbours": {"Cs": "6 F (2 at 2.80, 2 at 3.02 and 2 at 3.17 Å) [2 more F at 3.77 Å]", "K": "6 F at 2.61 to 2.77 Å", "Sc": "6 F (2 at 2.01, 2 at 2.03 and 2 at 2.04 Å) [ScF₆ octahedron]", "F1": "1 Sc at 2.01 Å, 2 K at 2.61 and 2.71 Å and 1 Cs at 2.80 Å", "F2": "1 Sc at 2.04 Å, 2 K at 2.64 and 2.77 Å and 1 Cs at 3.17 Å", "F3": "1 Sc at 2.03 Å, 2 K at 2.62 and 2.66 Å and 1 Cs at 3.02 Å"}, "shortest_distances_of_other_pairs_Å": {"K–Sc": 3.73, "Cs–K": 3.8}, "lowest_mixture_of_other_formulas": [{"formula": "K3ScF6", "space_group": "P2_1/c", "share_of_atoms": 0.5, "formation_energy_eV_per_atom": -3.566, "structure_is_by_analogy": true}, {"formula": "Cs2KScF6", "space_group": "Fm-3m", "share_of_atoms": 0.5, "formation_energy_eV_per_atom": -3.595, "structure_is_from": "the Materials Project"}], "energy_above_that_mixture_meV_per_atom": 40}, "notes_on_the_results": {"notes": ["Another structure of this formula, one from the Materials Project in space group Fm-3m, lies 126 meV per atom above the crystal.", "No moments survive from a start with parallel spins.", "The band gap is indirect, from the zone-boundary point k = (0.5, 0, 0) to Γ. The least direct gap lies at Γ. Here k is in the reciprocal axes of the conventional cell."]}, "run_times": {"relaxation_and_ground_state": ["The learned potential PET-MAD, first guess at the structure, which DFT may not use (20 atoms): 17 s on 4 vCPUs (AMD EPYC).", "r²SCAN single point (20 atoms, 24 k-points, spin-polarised): 25 s on 4 vCPUs (Intel Xeon).", "r²SCAN single point (20 atoms, 96 k-points): 15 s on 16 vCPUs (Intel Xeon).", "r²SCAN relaxation (20 atoms, 24 k-points, 4 steps): 10 s on 16 vCPUs (Intel Xeon).", "r²SCAN single point with band energies, 2 runs (20 atoms, 24 k-points): 9 s (bands at 26 k-points) and 21 s (bands at 79 k-points) on 16 vCPUs (Intel Xeon).", "Together these used 17 vCPU-minutes."]}}